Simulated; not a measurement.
{"formula": "Cs2ZrF6", "space_group": "P-3m1", "property": "point defect", "of": {"defect": "Al on Zr's site"}, "method": {"name": "HSE06 supercell at one k-point, with the atoms held where r²SCAN left them after a search in PBEsol, and corrected for its size", "program": "VASP 6.6.1, with our DFT code for the band gap and the permittivities, and pydefect 0.10.1 for the correction", "known_error": "Only two deep acceptors' levels were checked, which were 0.06 and 0.13 eV deeper than measured; it binds localised holes less deeply than our study in r²SCAN, by up to 2 eV in the widest gaps."}, "notes": ["Charges from +1 to −1 were calculated, in a supercell of 54 atoms whose images lie 10.0 Å apart. There, at one mean-value k-point, away from Γ, VASP relaxed ten defect structures with PBEsol, and then, with r²SCAN, the best at each charge that the defect held. A relaxation stops, often at its first step in the second functional, once it is predicted to gain under 4 meV more in the first or 8 meV in the second, and that gain is counted. One that runs out of steps may have up to 50 meV left. The size correction (after Kumagai and Oba) uses a static permittivity of 7.5 to 7.6 by axis.", "Only the nearest neighbours are listed, so longer bonds may be left out.", "The remaining notes are on the crystal's structure and ground state.", "The gap of a halide in r²SCAN is typically 25 to 35% too narrow, by our tests."], "caution": "Some of these results are doubtful; see the notes after them.", "values": {"host_band_gap_eV": 9.22, "stable_charges": [0, -1], "further_charges_may_be_stable": true, "transition_levels": [{"charges": "0/-1", "above_valence_band_eV": 2.34, "below_conduction_band_eV": 6.88}]}, "structure": {"cell": {"a": 6.4, "c": 4.977}, "sites": [["Cs", "2d", "1/3", "2/3", 0.3023], ["Zr", "1a", 0, 0, 0], ["F", "6i", 0.1521, 0.8479, 0.7771]], "relaxed_in": "r²SCAN", "starting_structure": "a measured one from the Crystallography Open Database"}, "ground_state": {"method": "r²SCAN", "program": "our DFT code", "energy_above_hull_meV_per_atom": 0, "magnetic_order": "none"}, "notes_on_the_results": {"notes": ["VASP then ran HSE06 on three of the defect's structures and on the perfect cell, with the atoms held. Those are the states that were stable in r²SCAN or might become so, and the hybrid hasn't tested any other charge. The valence-band top is the perfect cell's highest level, moved by r²SCAN's step from its k-point to the true top, and the gap of 9.2 eV is HSE06's by our DFT code.", "As the Fermi level rises through the gap, the defect's charge goes from 0 to −1. (0/−1) lies 2.34 eV above the valence-band top and 6.88 eV below the conduction-band bottom. No positive state was found to be stable in the gap (but no starting structure put a second hole into the first one's distortion).", "Counting from the valence-band top, the study from r²SCAN's energies, in the same gap, has (0/−1) at 3.90 eV. That study's energy at a charge of 0 isn't plain r²SCAN's, whose self-interaction tends to spread a carrier. The trapped hole's energy is taken from its orbital, as calculated in the same structure without that carrier.", "At a charge of −1, it has 6 F at 1.84 Å, where Zr had 6 F at 2.02 Å. At a charge of 0, with one unpaired electron and 98% of the atoms' spin on two F, it has 6 F at 1.76 to 1.91 Å, where Zr had 6 F at 2.02 Å, and lies 0.3 Å off the site.", "With self-interaction taken out, the study in r²SCAN traps a hole 3.90 eV from the valence-band top, at a charge of 0. Methods can differ by half an eV or more on such a carrier, even on one structure.", "HSE06 often makes so wide a gap too narrow, by a few tenths of an eV or, in the widest, by over 2 eV, so levels may lie further from one edge or both than is given, and one just inside the true gap may be missed.", "The remaining notes are on the crystal's structure and ground state.", "Learned potentials relaxed some other structures of this formula and put them higher, and DFT didn't calculate them, so one may still be lower."]}, "run_times": {"this_property": ["Our DFT code, r²SCAN single point (9 atoms, 60 k-points): 10 s on 4 vCPUs (Intel Xeon).", "Our DFT code, HSE06 single point with band energies (9 atoms, 36 k-points, bands at 2 k-points): 24 s on 16 vCPUs (Intel Xeon).", "Our DFT code, r²SCAN single point with band energies (9 atoms, 150 k-points, bands at 4 k-points): 12 s on 4 vCPUs (Intel Xeon).", "Our DFT code, r²SCAN DFPT Γ-point phonons, permittivity and Born charges with their ground state (9 atoms, 60 k-points, further k-points of its own for the field's response): 15 s on 16 vCPUs (AMD EPYC).", "pydefect, finite-size charge corrections, 16 runs: 2 to 3 s each on 4 vCPUs (Intel Xeon), summing to 33 s.", "Its runs, timed or not, include those on the perfect crystal, and the semilocal search for the defect's structures."]}}